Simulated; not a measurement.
{"formula": "Pd5PtAu6", "space_group": "Immm", "property": "optical response and colour of a metal", "method": {"name": "r²SCAN", "program": "dft", "known_error": "In our tests on 21 metals, its reflectance near 633 nm missed the measured one by 4 percentage points in the median, but by 19 to 28 in copper, TiN and AuAl₂, and in an earlier test by 38 in VN."}, "notes": ["The spectrum is that of independent particles, without local fields or spin–orbit coupling. The free electrons' damping isn't calculated, but taken as 0.1 eV. The transitions between bands are smeared by 0.1 eV, and their lifetimes, which would smooth peaks and dips, are left out.", "A reflectance is a flat surface's at normal incidence, and the colour is that of its mirror reflection in daylight. They and ε are means over polarisations. The film is free-standing and has that mean ε, and the sunlight is AM1.5G. The sphere is far smaller than the wavelength, and a value for a range is a mean over photon energy.", "r²SCAN puts the filled d bands of Au too high, so any transitions from them begin too low, in a true metal by some tenths of an eV.", "The lowest plasmon is taken as the first energy at which ε₁ rises through zero with an ε₂ under 2, or under 5 if that zero is sharp."], "structure": {"cell": {"a": 4.01, "b": 8.055, "c": 12.021}, "sites": [["Pd", "2a", 0, 0, 0], ["Pd", "4i", 0, 0, 0.3348], ["Pd", "4j", 0.5, 0, 0.1677], ["Pt", "2d", 0.5, 0, 0.5], ["Au", "4h", 0, 0.2521, 0.5], ["Au", "8l", 0, 0.249, 0.1669]], "relaxed_in": "r²SCAN", "starting_structure": "a calculated one from the Alexandria database"}, "values": {"unscreened_plasma_energy_of_free_electrons_eV": 6.06, "least_unscreened_plasma_energy_over_polarisations_eV": 5.96, "polarisation_of_plasmon_and_onset": "none, as they are those of the mean ε", "lowest_plasmon_eV": null, "interband_onset_eV": null, "reflectance_percent": {"450 nm": 51, "550 nm": 58, "633 nm": 62, "650 nm": 63}, "permittivity_at_633_nm": {"ε1": -8.1, "ε2": 16}, "interband_ε2": {"0.5 eV": 37, "0.75 eV": 31, "1 eV": 28, "1.25 eV": 24, "1.5 eV": 21, "2 eV": 15, "3 eV": 12, "5 eV": 5.0}, "plasmonic_quality_−ε1/ε2_at_633_nm": 0.51, "colour_CIELAB": {"L*": 81, "a*": 1, "b*": 6, "C*": 6}, "sunlight_absorbed_by_an_opaque_piece_percent": 33, "daylight_through_a_10_nm_film_percent": 29, "width_of_hyperbolic_range_eV": 0.0, "absorption_of_a_small_sphere_in_water_um2_per_um3": {"400 to 700 nm": 20, "700 to 1350 nm": 4.8}, "mean_interband_ε2_from_800_to_2500_nm": 28}, "ground_state": {"method": "r²SCAN", "program": "dft", "energy_above_hull_meV_per_atom": 34, "magnetic_order": "none"}, "notes_on_the_results": {"notes": ["The free electrons' plasma energy is 6.06 eV (6.2 along a, 6.0 along b and 6.0 along c). The mean ε₁ first rises through zero at 6.23 eV, but with an ε₂ of 4.4 that is too damped to count as a plasmon. With such a loss a zero counts only if its width is under a fifth of its energy, and this one's width is more than that energy. The mean ε has no plasmon up to 24 eV.", "The mean ε₂ of the transitions between bands is already over 1 at 0.3 eV, the lowest energy that is looked at, so no onset is given.", "The absorption of a small sphere of it in water has no strong, clear peak between 0.5 and 5 eV, but rises to 84 μm² per μm³ by 5 eV. The sphere's plasmon needs ε₁ near −3.5 and a small ε₂.", "From 5.51 eV to 7.08 eV, ε₁ is negative for one polarisation and positive for another. But to count as hyperbolic it has to be larger in size than ε₂ in both, and no such range is 0.05 eV wide. Within that stretch it comes nearest at 6.40 eV, where ε is −0.15 + 4.3i along a, 0.34 + 4.1i along b and −0.16 + 4.3i along c."]}, "run_times": {"this_property": ["r²SCAN single point with independent-particle optics (12 atoms, 324 k-points, 162-point k-mesh for the optics, 201 bands, k·p interpolation between the k-points): 7.0 min on 4 vCPUs (Intel Xeon)."]}}